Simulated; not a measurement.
{"formula": "La2Rh6As3", "space_group": "P-62m", "property": "plasma frequency and Fermi velocity", "method": {"name": "r²SCAN", "program": "The DFT code and BoltzTraP2 26.3.1", "known_error": "In our tests on 28 metals, its plasma frequencies missed the measured ones by 13% in the median and were mostly too high, most of all in the magnets Fe and FeSn, at 1.7 and 2.6 times the measured."}, "notes": ["BoltzTraP2 interpolated the bands from 231 irreducible k-points. The sums over the Fermi surface are at 300 K, without spin–orbit coupling. The plasma frequency is Drude's, unscreened. All electrons are taken to have one mean free path λ, which isn't calculated. Correlations that make electrons heavier are left out.", "These are the figures of the magnetic order that is given, and can change much with that order."], "caution": "The crystal's structure or ground state is in some doubt; see the notes after the results.", "structure": {"cell": {"a": 7.186, "c": 4.454}, "sites": [["La", "2c", "1/3", "2/3", 0], ["Rh", "3f", 0.2167, 0, 0], ["Rh", "3g", 0.7301, 0, 0.5], ["As", "3g", 0.3818, 0, 0.5]], "relaxed_in": "r²SCAN", "starting_structure": "a calculated one from the Alexandria database"}, "values": {"plasma_frequency_eV": 1.39, "rms_fermi_velocity_1e5_m_per_s": 1.36, "resistivity_times_mean_free_path_1e-16_ohm_m2": 46.1, "lowest_plasma_frequency_eV": 0.96, "highest_plasma_frequency_eV": 2.0, "resistivity_times_mean_free_path_along_best_axis_1e-16_ohm_m2": 25.1, "resistivity_times_mean_free_path_along_worst_axis_1e-16_ohm_m2": 79.2, "spin_polarisation_of_current_percent": 59}, "ground_state": {"method": "r²SCAN", "program": "dft", "energy_above_hull_meV_per_atom": 70, "magnetic_order": "ferromagnetic", "kind_of_order_is_decided_in_this_method": false}, "notes_on_the_results": {"notes": ["The plasma frequency is 0.96 eV in the ab plane and 2.00 along c, with a root mean square of 1.39.", "The resistivity times λ is 79.2 × 10⁻¹⁶ Ω m² in the ab plane and 25.1 along c, with a harmonic mean of 46.1.", "The mean plasma frequency is 1.24 eV for the majority spin and 0.63 eV for the minority spin, which add in squares. In these sums the two spins have 0.61 and 0.12 states per eV and atom, with root-mean-square velocities of 1.32 and 1.51 × 10⁵ m/s. With one relaxation time, the current's spin polarisation is 59%, in favour of the majority spin.", "The remaining notes are on the crystal's structure and ground state.", "The magnetic order is undecided, since the lowest states are too close to rank with confidence. DFT often gives a metal weak moments that the real one lacks, so this one's may not be real."]}, "run_times": {"this_property": ["r²SCAN single point with band energies, 5 runs (11 atoms, 539 k-points, spin-polarised): from 19 s (bands at 96 k-points) to 66 s (bands at 320 k-points) on 16 vCPUs, summing to 4.2 min.", "BoltzTraP2, band interpolation and Boltzmann transport, 3 runs (11 atoms, 14 bands): from 6 s (48 irreducible k-points) to 7 s (231 irreducible k-points) on 4 vCPUs (AMD EPYC), summing to 19 s.", "Together these used 68 vCPU-minutes."]}}